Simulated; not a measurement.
{"material": "Al0.67Sc0.33N with Gd on 4.17% of the cation sites, stress-free", "wanted": "its permittivity, stiffness and piezoelectric constants", "series": ["Wurtzites with 2 Gd on cation sites, in a cell of 48 formula units, stress-free: the host changes", "Al0.67Sc0.33N with 2 X on cation sites, in a cell of 48 formula units, stress-free: the element X changes", "Al0.67Sc0.33N with n Gd on cation sites, in a cell of 48 formula units, stress-free: the number n changes"], "method": "Plane-wave PAW DFT in our DFT code, at 0 K, in a neutral periodic cell of 48 formula units, Al30Sc16Gd2N48, with a smooth cutoff centred at 570 eV (510 in HSE06). Structures were searched with the learned potential PET-MAD, and relaxed on the forces of r²SCAN+rVV10. The cations are in one fixed quasi-random arrangement. The cell's a and c are relaxed, and it keeps its hexagonal shape. The 4f shell of Gd is held in the core. Values in r²SCAN, PBEsol, LDA and HSE06 are each relaxed again in that functional, on its own lattice. Gaps are between the last filled and the first empty level on four k-points that include Γ, after a search for lower electronic states. Optical permittivities and Born charges are by perturbation theory, on k-points that our DFT code refines. The ions' harmonic response, the stiffness and the Berry phases are by finite differences on the k-point (¼, ¼, ¼), and in HSE06 on those four points.", "definitions": "Permittivities are relative and at fixed strain, stiffnesses are at fixed field, and piezoelectric constants are the proper ones. All are those of one domain, with no part from moving walls, hopping defects or a change of phase. Axis 3 is c, from a cation to the anion that it bonds along c, and the tensors are averaged about it. d33f = e33/C33 and e31f = e31 − e33·C13/C33 are a clamped film's, kt² = e33²/(e33² + ε₀·ε33·C33), and the sound speed is the longitudinal one at open circuit. The effective polar frequency is that at which one vibration with all the Born charges' strength would give the ions' part of the permittivity. The shifts are means along axis 3, for a field or a strain along it, and linearity is tested only there. Coordinations are Hoppe's effective ones.", "known_errors": ["Mean errors of r²SCAN+rVV10 against measurements at room temperature, with marks that were set beforehand: undoped wurtzites' stiffness, 5% on 15 values (mark 10%); undoped wurtzites' piezoelectric constants, 17% on 6 values (mark 20%); undoped wurtzites' static permittivity, 8% on 5 values (mark 15%); AlScN's stiffness, 5% on 14 values (mark 10%) and 8% on 6 changes with doping (mark 50%); AlScN's piezoelectric constants e, 10% on 11 values (mark 20%) and 22% on 2 changes with doping (mark 50%); AlScN's piezoelectric constants d, 13% on 7 values (mark 30%); d33 in wurtzite alloys other than AlScN, 57% on 4 values (mark 30%), which misses; their gain in d33, 37% on 6 changes with doping (mark 50%); AlN alloys' coupling, 36% on 7 values (mark 30%) and 65% on 2 changes with doping (mark 50%), which misses; AlN alloys' sound speed, 6% on 5 values (mark 7%) and 20% on 3 changes with doping (mark 50%); AlN alloys' static permittivity, 19% on 8 values (mark 20%); wurtzites' optical permittivity, 12% on 11 values (mark 10%) and 37% on 5 changes with doping (mark 50%), which misses.", "For AlN and its alloys alone, the sizes were off by these amounts: static permittivity −35 to +15% (9 values); constants e −13 to +24% (14 values); constants d −22 to +28% (9 values); coupling −4 to +94% (7 values); stiffness −16 to +14% (19 values); optical permittivity −6 to −3% (3 values).", "Most alloys' measured values are films' or resonators', and laboratories differ by up to about half, so that error may not all be the method's. Strained films, GaN's piezoelectric constants and hosts other than AlN, GaN and ZnO weren't checked against measurements.", "Against denser k-meshes, in three alloys, the semilocal permittivities, stiffnesses and e33 moved by 0.2% at most, and the shears' e by under 2%.", "In 8 polar cells VASP, along our DFT code's patterns of shifts, differed on average by 12.6% in the ions' part of ε33, 1.2% in e33 and 0.3% in C33.", "In 12 nitride alloys, the standard deviation between two or three quasi-random arrangements was 0 to 8% in e33, 1 to 12% in d33f and 0 to 5% in ε33."], "phases": {"wurtzite": {"static_permittivity_33": {"r²SCAN+rVV10": 13.61, "r²SCAN": 13.58, "PBEsol": 14.68, "LDA": 14.52, "HSE06": 13.45}, "static_permittivity_11": {"r²SCAN+rVV10": 9.81, "r²SCAN": 9.86, "PBEsol": 10.38, "LDA": 10.2, "HSE06": 9.59}, "optical_permittivity_33": {"r²SCAN+rVV10": 5.34, "r²SCAN": 5.31, "PBEsol": 5.86, "LDA": 5.81, "HSE06": 5.06}, "optical_permittivity_11": {"r²SCAN+rVV10": 5.13, "r²SCAN": 5.11, "PBEsol": 5.58, "LDA": 5.55, "HSE06": 4.87}, "e33_C_per_m2": {"r²SCAN+rVV10": 2.58, "r²SCAN": 2.47, "PBEsol": 2.76, "LDA": 2.93, "HSE06": 2.59}, "e31_C_per_m2": {"r²SCAN+rVV10": -0.74, "r²SCAN": -0.71, "PBEsol": -0.77, "LDA": -0.82, "HSE06": -0.73}, "e15_C_per_m2": {"r²SCAN+rVV10": -0.26, "r²SCAN": -0.24, "PBEsol": -0.26, "LDA": -0.27, "HSE06": -0.24}, "d33_pm_per_V": {"r²SCAN+rVV10": 25.2, "r²SCAN": 22.8, "PBEsol": 33.7, "LDA": 37.0, "HSE06": 25.2}, "d31_pm_per_V": {"r²SCAN+rVV10": -9.1, "r²SCAN": -8.3, "PBEsol": -12.1, "LDA": -13.2, "HSE06": -9.1}, "d15_pm_per_V": {"r²SCAN+rVV10": -2.6, "r²SCAN": -2.5, "PBEsol": -2.7, "LDA": -2.7, "HSE06": -2.4}, "d33f_pm_per_V": {"r²SCAN+rVV10": 12.98, "r²SCAN": 12.2, "PBEsol": 15.76, "LDA": 16.44, "HSE06": 13.09}, "e31f_C_per_m2": {"r²SCAN+rVV10": -2.46, "r²SCAN": -2.29, "PBEsol": -2.83, "LDA": -3.1, "HSE06": -2.45}, "thickness_coupling_kt2_percent": {"r²SCAN+rVV10": 21.8, "r²SCAN": 20.0, "PBEsol": 25.1, "LDA": 27.2, "HSE06": 22.1}, "C33_GPa": {"r²SCAN+rVV10": 199, "r²SCAN": 202, "PBEsol": 175, "LDA": 178, "HSE06": 197}, "C11_GPa": {"r²SCAN+rVV10": 296, "r²SCAN": 295, "PBEsol": 281, "LDA": 295, "HSE06": 298}, "C12_GPa": {"r²SCAN+rVV10": 150, "r²SCAN": 145, "PBEsol": 148, "LDA": 158, "HSE06": 148}, "C13_GPa": {"r²SCAN+rVV10": 132, "r²SCAN": 129, "PBEsol": 130, "LDA": 139, "HSE06": 132}, "C44_GPa": {"r²SCAN+rVV10": 99, "r²SCAN": 99, "PBEsol": 94, "LDA": 99, "HSE06": 101}, "sound_speed_along_c_km_per_s": {"r²SCAN+rVV10": 8.3, "r²SCAN": 8.3, "PBEsol": 7.96, "LDA": 8.04, "HSE06": 8.29}, "gap_eV": {"r²SCAN+rVV10": 3.58, "r²SCAN": 3.61, "PBEsol": 3.15, "LDA": 3.12, "HSE06": 4.45}, "lattice_constants_A": {"r²SCAN+rVV10": [3.296, 5.011], "r²SCAN": [3.298, 5.032], "PBEsol": [3.303, 4.984], "LDA": [3.28, 4.926], "HSE06": [3.297, 5.013]}, "what_explains_them_in_r²SCAN+rVV10": {"c_over_a": 1.52, "mean_u": 0.3975, "least_and_most_buckling_of_a_column_A": [0.23, 0.63], "volume_per_cation_site_A3": 23.57, "density_g_per_cm3": 3.692, "by_element": {"Al": {"coordination": 4.0, "bond_A": 1.911, "bader_charge_e": 2.49, "born_charge_11_33_e": [2.65, 2.75], "shift_against_N_pm_per_MV_per_cm": 0.28, "shift_against_N_pm_per_percent_of_strain": 1.06}, "Sc": {"coordination": 4.0, "bond_A": 2.08, "bader_charge_e": 1.88, "born_charge_11_33_e": [3.02, 3.27], "shift_against_N_pm_per_MV_per_cm": 0.48, "shift_against_N_pm_per_percent_of_strain": 2.33}, "Gd": {"coordination": 4.1, "bond_A": 2.244, "bader_charge_e": 1.86, "born_charge_11_33_e": [3.21, 3.37], "shift_against_N_pm_per_MV_per_cm": 0.4, "shift_against_N_pm_per_percent_of_strain": 1.81}, "N": {"coordination": 3.7, "bond_A": 1.957, "bader_charge_e": -2.26, "born_charge_11_33_e": [-2.8, -2.95]}}, "largest_shear_stress_that_the_held_shape_leaves_GPa": 0.5, "effective_polar_frequency_11_33_per_cm": [595, 472], "ions'_part_of_the_permittivity_33": {"linear": 8.28, "between fields of ±1 MV/cm": 8.26}, "with_the_ions_clamped": {"e33_C_per_m2": -0.51, "C33_GPa": 354}, "ions'_part_of_e33_C_per_m2": {"linear": 3.09, "between strains of ±0.5%": 3.09}}}}, "changes": {"from": "AlN with Sc on 33.3% of the cation sites, stress-free", "the wurtzite phase's static permittivity along c": {"r²SCAN+rVV10": 0.68, "r²SCAN": 0.69, "PBEsol": 0.77, "LDA": 0.76, "HSE06": 0.67, "methods_agree_on_the_sign": "yes"}, "the wurtzite phase's e33, in C/m²": {"r²SCAN+rVV10": 0.06, "r²SCAN": 0.06, "PBEsol": 0.07, "LDA": 0.08, "HSE06": 0.06, "methods_agree_on_the_sign": "yes"}, "the wurtzite phase's d33 with its plane clamped, in pm/V": {"r²SCAN+rVV10": 0.92, "r²SCAN": 0.88, "PBEsol": 1.24, "LDA": 1.15, "HSE06": 0.92, "methods_agree_on_the_sign": "yes"}, "the wurtzite phase's thickness coupling kt², in %": {"r²SCAN+rVV10": 0.8, "r²SCAN": 0.7, "PBEsol": 1.1, "LDA": 0.8, "HSE06": 0.7, "methods_agree_on_the_sign": "yes"}, "the wurtzite phase's C33, in GPa": {"r²SCAN+rVV10": -10, "r²SCAN": -11, "PBEsol": -10, "LDA": -9, "HSE06": -11, "methods_agree_on_the_sign": "yes"}}, "r²SCAN+rVV10_structure_of_the_wurtzite_phase": {"cell_A": [[9.888, 0.0, 0.0], [0.0, 11.418, 0.0], [0.0, 0.0, 10.022]], "fractional_positions": {"Al": "0.9989 0.0109 0.0027; 0.1675 0.2427 0.9997; 0.9996 0.1584 0.2516; 0.9955 0.0043 0.5023; 0.1529 0.2531 0.5041; 0.9972 0.1603 0.7524; 0.1673 0.4121 0.7567; 0.1625 0.9288 0.2535; 0.9970 0.4976 0.5159; 0.9993 0.6704 0.7533; 0.1636 0.9256 0.7537; 0.3347 0.1704 0.2628; 0.5046 0.4097 0.2582; 0.5115 0.2493 0.5001; 0.3399 0.4949 0.0098; 0.5009 0.7482 0.9986; 0.5084 0.9219 0.2582; 0.5128 0.7531 0.5057; 0.5020 0.9136 0.7467; 0.8324 0.2424 0.0072; 0.6659 0.1608 0.2583; 0.6721 0.9971 0.5044; 0.8334 0.2380 0.4999; 0.6728 0.1541 0.7465; 0.6577 0.4996 0.0077; 0.8311 0.9267 0.2567; 0.6687 0.5060 0.5007; 0.8292 0.7522 0.5168; 0.6641 0.6729 0.7540; 0.8394 0.9238 0.7469", "Sc": "0.1643 0.4028 0.2414; 0.9990 0.4916 0.9857; 0.1692 0.7604 0.9829; 0.1635 0.7571 0.5117; 0.3347 0.0019 0.0064; 0.5038 0.2525 0.9994; 0.3362 0.9999 0.4824; 0.3312 0.1663 0.7323; 0.4977 0.4173 0.7427; 0.3399 0.6749 0.2400; 0.3316 0.4952 0.4858; 0.3402 0.6638 0.7480; 0.6692 0.9991 0.9953; 0.8262 0.4057 0.2462; 0.8280 0.7598 0.9804; 0.6634 0.6744 0.2442", "Gd": "0.9959 0.6742 0.2489; 0.8233 0.4044 0.7411", "N": "0.9968 0.0010 0.1945; 0.1671 0.2261 0.1909; 0.9981 0.1647 0.4412; 0.1453 0.4117 0.4484; 0.0039 0.0010 0.6910; 0.1449 0.2550 0.6935; 0.9988 0.1730 0.9445; 0.1847 0.4052 0.9519; 0.9959 0.4891 0.1883; 0.1774 0.7754 0.1922; 0.9867 0.6613 0.4779; 0.1492 0.9257 0.4405; 0.0155 0.5078 0.7126; 0.1596 0.7603 0.7230; 0.9983 0.6665 0.9464; 0.1559 0.9379 0.9408; 0.3390 0.0060 0.2271; 0.5020 0.2459 0.2114; 0.3309 0.1867 0.4577; 0.5184 0.4104 0.4489; 0.3340 0.9864 0.6940; 0.5205 0.2412 0.6903; 0.3281 0.1708 0.9400; 0.4994 0.4258 0.9497; 0.3449 0.4901 0.2062; 0.5016 0.7715 0.1854; 0.3465 0.6776 0.4567; 0.5200 0.9107 0.4458; 0.3183 0.4905 0.6910; 0.5138 0.7571 0.6932; 0.3440 0.6564 0.9616; 0.4982 0.9036 0.9350; 0.6662 0.0039 0.2053; 0.8320 0.2280 0.1967; 0.6683 0.1602 0.4468; 0.8319 0.4116 0.4713; 0.6673 0.9936 0.6967; 0.8346 0.2153 0.6839; 0.6779 0.1696 0.9351; 0.8131 0.4054 0.9710; 0.6525 0.4966 0.1967; 0.8203 0.7768 0.1853; 0.6731 0.6700 0.4530; 0.8357 0.9167 0.4517; 0.6535 0.5226 0.6862; 0.8323 0.7553 0.7115; 0.6542 0.6587 0.9460; 0.8489 0.9341 0.9324"}}, "run_times": ["one phase's search with PET-MAD, and its r²SCAN+rVV10 relaxations in our DFT code, 2 runs (96 atoms): 161 to 191 s each on 8 vCPUs (AMD EPYC).", "r²SCAN+rVV10 relaxations and responses to fields and strains, for 1 phase, in our DFT code (96 atoms): 788 s on 16 vCPUs (AMD EPYC).", "the phases relaxed again in r²SCAN, in our DFT code, with steps from PET-MAD (96 atoms): 49 s on 8 vCPUs (AMD EPYC).", "r²SCAN relaxations and responses to fields and strains, for 1 phase, in our DFT code (96 atoms): 551 s on 16 vCPUs (AMD EPYC).", "the phases relaxed again in PBEsol, in our DFT code, with steps from PET-MAD (96 atoms): 42 s on 8 vCPUs (AMD EPYC).", "PBEsol relaxations and responses to fields and strains, for 1 phase, in our DFT code (96 atoms): 443 s on 16 vCPUs (AMD EPYC).", "the phases relaxed again in LDA, in our DFT code, with steps from PET-MAD (96 atoms): 40 s on 8 vCPUs (AMD EPYC).", "LDA relaxations and responses to fields and strains, for 1 phase, in our DFT code (96 atoms): 360 s on 16 vCPUs (AMD EPYC).", "HSE06 relaxations and responses to fields and strains, for 1 phase, in our DFT code (96 atoms): 156 s on one H100."]}